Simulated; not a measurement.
{"formula": "CaRu2Ge2B", "space_group": "P4/mmm", "property": "relaxed structure and formation energy", "method": {"name": "r²SCAN", "program": "dft", "known_error": "On alloys and other crystals with few anions or none in our tests, it missed measured formation enthalpies by 0.05 eV per atom and volumes by 1.5% on average. Its competing phases and elements may have used any of our builds. Put on one zero, their energies agreed within 0.13 meV per atom in nine of ten, but about one magnetic run in fifty ended in another state."}, "notes": ["A learned potential took the relaxation's first steps, and DFT finished it. No distortion of lower symmetry was looked for, except any that an order of spins or orbitals brings, so the crystal may be unstable against one.", "The hull is built from a list of measured and predicted phases of these elements, in the same method. Most of those were relaxed by a learned potential and then loosely by DFT, which in a few left the potential's cell as it was.", "In our tests the cohesive energies of 22 transition metals missed by 0.4 eV per atom on average, and a compound carries its elements' errors in proportion.", "The states at the Fermi level are averaged over about 0.1 eV.", "Our list of phases has no other structure of this formula, so none was compared."], "structure": {"cell": {"a": 4.148, "c": 5.506}, "sites": [["Ca", "1a", 0, 0, 0], ["Ru", "2e", 0, 0.5, 0.5], ["Ge", "2h", 0.5, 0.5, 0.2263], ["B", "1b", 0, 0, 0.5]], "relaxed_in": "r²SCAN", "before_relaxation": {"source": "a calculated one from the Alexandria database", "space_group": "P4/mmm", "cell": {"a": 4.178, "c": 5.554}, "sites": [["Ca", "1a", 0, 0, 0], ["Ru", "2e", 0, 0.5, 0.5], ["Ge", "2h", 0.5, 0.5, 0.2258], ["B", "1b", 0, 0, 0.5]]}}, "values": {"formation_energy_eV_per_atom": -0.487, "energy_above_hull_meV_per_atom": 32, "cohesive_energy_eV_per_atom": 5.26, "band_gap_eV": 0.0, "states_at_fermi_level_per_eV_per_atom": 0.35, "unenhanced_sommerfeld_coefficient_mJ_per_K2_per_mol_of_atoms": 0.83, "density_g_per_cm3": 6.98, "volume_Å3_per_atom": 15.79, "magnetic_order": "none", "dimensions_of_bonding": 3, "is_polar": false, "nearest_neighbours_Å": {"Ru–B": 2.07, "Ge–Ge": 2.49, "Ca–B": 2.75}, "neighbours": {"Ca": "2 B at 2.75 Å (180° apart), 8 Ge at 3.19 Å and 8 Ru at 3.45 Å", "Ru": "2 B at 2.07 Å (180° apart), 4 Ge at 2.56 Å, 4 Ru at 2.93 Å and 4 Ca at 3.45 Å", "Ge": "1 Ge at 2.49 Å, 4 Ru at 2.56 Å and 4 Ca at 3.19 Å [1 more Ge at 3.01 Å]", "B": "4 Ru at 2.07 Å and 2 Ca at 2.75 Å [BRu₄Ca₂ octahedron]"}, "lowest_mixture_of_other_formulas": [{"formula": "CaRu2Ge2", "space_group": "I4/mmm", "share_of_atoms": 0.714, "formation_energy_eV_per_atom": -0.56, "structure_is_from": "the Materials Project"}, {"formula": "CaB6", "space_group": "Pm-3m", "share_of_atoms": 0.167, "formation_energy_eV_per_atom": -0.477, "structure_is_from": "the Materials Project"}, {"formula": "Ru2Ge3", "space_group": "Pbcn", "share_of_atoms": 0.079, "formation_energy_eV_per_atom": -0.326, "structure_is_from": "the Materials Project"}, {"formula": "Ru2B3", "space_group": "P6_3/mmc", "share_of_atoms": 0.04, "formation_energy_eV_per_atom": -0.357, "structure_is_from": "the Materials Project"}], "energy_above_that_mixture_meV_per_atom": 32}, "notes_on_the_results": {"notes": ["The formation energy is relative to fcc Ca, hcp Ru, diamond Ge and α-rhombohedral B.", "No lower state came from starting with parallel spins."]}, "run_times": {"relaxation_and_ground_state": ["The learned potential PET-MAD, first guess at the structure, which DFT may not use (6 atoms): 18 s on 4 vCPUs (AMD EPYC).", "r²SCAN single point, 5 runs (6 atoms): from 5 s (96 k-points, spin-polarised) to 12 s (864 k-points) on 4 vCPUs (AMD EPYC), summing to 37 s.", "r²SCAN relaxation (6 atoms, 392 k-points, 6 steps): 8 s on 4 vCPUs (AMD EPYC).", "r²SCAN single point with band energies (6 atoms, 490 k-points, bands at 205 k-points): 12 s on 4 vCPUs (AMD EPYC).", "Together these used 5.0 vCPU-minutes."]}}